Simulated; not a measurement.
{"material": "amorphous Al₅₅Si₃₇Ti₈ oxide", "family": "amorphous high-κ oxides", "design": {"base": "Al", "second": "Ti", "second_percent": 8, "third": "Si", "third_percent": 37, "fourth": null, "fourth_percent": 0, "nitrogen": 0}, "nominal_atomic_percent": {"Al": 20.18, "O": 63.3, "Si": 13.58, "Ti": 2.94}, "method": "One cell of this glass, which learned potentials quenched from the melt and DFT then relaxed. One cell's values scatter about the glass's. Springs kept the hot anions from pairing. So fast a quench leaves more disorder than a real glass has, and the composition may really crystallise or unmix. VASP then calculated the cells in r²SCAN+rVV10 at one k-point, without spin. A cell counts as relaxed if no force is over 0.15 eV/Å. A learned potential proposes how the ions follow a strain or a field, and directions in which it slides are pinned. That can leave one cell's modulus a fifth too high. The moduli are Voigt's averages, an upper bound. Neighbours are counted within 1.32 times the cation's usual distance to its three nearest anions, and their means are over the cations. The mean bond length averages each kind of bond's median. The formation energy is from the elements' crystals and molecules, whose runs had their own cutoff and k-meshes, with no correction. The electrons' responses are plain r²SCAN's. The spectrum is of independent electrons on a finer mesh, with the empty bands raised by HSE06's shift. Tauc's line is fitted where α is 30,000 to 100,000 per cm, and no gap is given where it ends well below the cells' lowest transitions. The index is at 633 nm, from ε∞ in a finite field, with that spectrum's dispersion.", "check_against_measurements": {"summary": "Against measurements on dense films and bulk glasses of oxides and oxynitrides, this method's mean error, and its root-mean-square error in a change, were: density 1% low and 5% (45 cases); Young's modulus 18% low and 21% (29 cases); index 1% high and 3% (34 cases); dielectric constant κ 3% low and 37% (76 cases); Tauc gap 13% low and 23% (31 cases, and 1 with no value). Over amorphous materials of all sorts, they were 1% high and 2% for 50 bond lengths, and 1% high and 13% for 53 coordination numbers. No formation energy or thermal conductivity was compared.", "properties": {"density": {"bar": "met", "least_change_taken_as_resolved": "12%"}, "Young's modulus": {"bar": "missed, with an error in a change of 21% (23% among films), against a bar of 11% and 64% for predicting no change", "least_change_taken_as_resolved": "26%"}, "refractive index": {"bar": "missed, with an error in a change of 4.1% among films, against a bar of 3.5% and 19% for predicting no change", "least_change_taken_as_resolved": "7%"}, "dielectric constant κ": {"bar": "missed, with an error in a change of 37% (45% among films), against a bar of 15% and 90% for predicting no change", "least_change_taken_as_resolved": "57%"}, "Tauc gap": {"bar": "missed, with an error in a change of 23%, against a bar of 9% and 39% for predicting no change", "least_change_taken_as_resolved": "26%"}, "mean bond length": {"bar": "missed, with an error in a change of 2.7% among films, against a bar of 2% and 22% for predicting no change", "least_change_taken_as_resolved": "4%"}, "mean coordination number": {"bar": "missed, with an error in a change of 13% (15% among films), against a bar of 10% and 69% for predicting no change", "least_change_taken_as_resolved": "17%"}}}, "atoms_in_the_cell": {"Al": 20, "O": 64, "Si": 14, "Ti": 3}, "density_g_per_cm3": 2.91, "youngs_modulus_gpa": 116.057, "mean_coordination": 4.324, "mean_bond_length_angstrom": 1.751, "formation_energy_ev_per_atom": -3.094, "static_dielectric_constant": 6.876, "refractive_index": 1.665, "tauc_gap_ev": 3.914, "bulk_modulus_gpa": 87.787, "shear_modulus_gpa": 45.347, "electronic_dielectric_constant": 2.717, "hse06_gap_between_levels_at_gamma_ev": 4.061, "failures": [], "structure_from_the_learned_potential": {"cubic_cell_side_angstrom": 10.629, "positions_angstrom": {"Al": [[0.669, 0.158, 5.792], [7.842, 7.911, 7.76], [4.878, 3.502, 0.469], [6.64, 8.661, 1.367], [9.387, 8.011, 10.554], [9.792, 6.979, 5.474], [4.331, 1.851, 2.499], [4.996, 4.143, 4.127], [10.055, 5.478, 1.025], [1.938, 2.383, 4.689], [2.404, 5.901, 1.023], [9.82, 8.301, 2.41], [7.313, 2.617, 5.571], [7.197, 5.661, 5.92], [7.407, 0.939, 3.038], [7.652, 3.556, 0.324], [0.18, 8.854, 8.212], [8.873, 5.282, 8.784], [1.116, 1.452, 8.093], [1.727, 7.615, 5.895]], "O": [[4.455, 3.538, 9.416], [8.558, 0.976, 1.692], [2.092, 5.501, 2.656], [8.303, 8.276, 6.108], [1.931, 3.46, 8.473], [2.435, 5.921, 8.916], [1.838, 9.286, 5.283], [2.88, 10.152, 0.374], [6.448, 2.26, 0.352], [7.979, 2.571, 3.9], [8.978, 6.123, 10.323], [1.128, 3.895, 4.569], [10.178, 1.942, 8.692], [4.65, 5.817, 3.622], [9.588, 10.491, 5.586], [8.929, 4.003, 1.418], [0.67, 10.376, 7.559], [5.682, 0.906, 2.909], [6.608, 10.15, 0.522], [9.546, 8.16, 4.125], [7.114, 5.29, 2.845], [10.194, 5.286, 2.902], [4.141, 8.352, 4.539], [10.533, 9.889, 2.363], [1.277, 8.466, 9.486], [8.288, 3.643, 9.301], [6.489, 8.529, 8.587], [6.16, 6.945, 5.41], [6.362, 4.741, 0.452], [10.518, 5.088, 8.29], [2.648, 2.01, 3.014], [6.384, 4.17, 5.35], [10.555, 7.236, 1.228], [5.003, 6.395, 8.525], [2.463, 1.194, 9.144], [7.659, 10.007, 3.879], [3.804, 4.591, 7.105], [5.893, 7.721, 2.702], [3.974, 2.853, 4.9], [8.313, 8.195, 1.449], [2.859, 9.983, 2.954], [8.772, 5.54, 5.089], [7.819, 6.078, 7.576], [9.71, 9.814, 10.567], [3.922, 8.563, 9.336], [7.636, 1.08, 9.057], [8.331, 2.696, 6.93], [4.018, 5.187, 0.859], [9.243, 8.188, 8.76], [3.856, 1.928, 0.761], [2.739, 7.566, 0.847], [3.81, 0.283, 5.305], [6.131, 1.4, 5.749], [1.491, 1.723, 6.332], [0.21, 7.731, 6.777], [0.839, 0.967, 4.153], [0.526, 1.245, 1.083], [5.816, 7.423, 0.274], [3.129, 7.08, 6.668], [5.0, 0.593, 9.522], [5.04, 3.498, 2.469], [1.012, 4.99, 0.119], [4.081, 2.026, 7.306], [0.857, 6.488, 4.8]], "Si": [[8.679, 9.393, 4.929], [0.995, 5.228, 3.74], [4.566, 1.602, 5.845], [5.247, 7.263, 4.148], [9.872, 0.228, 1.135], [3.612, 6.055, 7.776], [8.646, 2.215, 8.426], [3.539, 0.8, 10.212], [3.238, 9.668, 4.465], [2.623, 8.665, 10.333], [6.469, 0.788, 10.177], [3.591, 3.316, 8.125], [1.243, 4.83, 9.077], [5.311, 7.764, 9.34]], "Ti": [[5.554, 5.894, 1.616], [8.489, 4.38, 3.31], [1.508, 0.569, 2.513]]}}, "structure_relaxed_by_dft": {"cubic_cell_side_angstrom": 10.622, "positions_angstrom": {"Al": [[0.669, 0.153, 5.79], [7.838, 7.909, 7.753], [4.875, 3.503, 0.465], [6.638, 8.651, 1.365], [9.386, 7.996, 10.548], [9.785, 6.982, 5.476], [4.329, 1.856, 2.501], [4.997, 4.139, 4.123], [10.048, 5.471, 1.028], [1.931, 2.38, 4.687], [2.396, 5.896, 1.03], [9.817, 8.294, 2.408], [7.317, 2.615, 5.565], [7.195, 5.659, 5.914], [7.395, 0.937, 3.028], [7.642, 3.56, 0.326], [0.182, 8.85, 8.218], [8.865, 5.282, 8.779], [1.118, 1.457, 8.089], [1.725, 7.611, 5.896]], "O": [[4.458, 3.528, 9.405], [8.552, 0.981, 1.691], [2.093, 5.495, 2.664], [8.307, 8.272, 6.107], [1.928, 3.444, 8.468], [2.434, 5.909, 8.907], [1.83, 9.285, 5.287], [2.882, 10.147, 0.386], [6.446, 2.263, 0.354], [7.967, 2.567, 3.888], [8.97, 6.118, 10.321], [1.116, 3.891, 4.578], [10.177, 1.95, 8.694], [4.645, 5.812, 3.623], [9.581, 10.49, 5.58], [8.919, 4.002, 1.424], [0.658, 10.374, 7.56], [5.67, 0.899, 2.909], [6.601, 10.143, 0.529], [9.546, 8.158, 4.122], [7.106, 5.303, 2.831], [10.184, 5.285, 2.9], [4.126, 8.34, 4.538], [10.53, 9.884, 2.355], [1.275, 8.462, 9.494], [8.281, 3.646, 9.298], [6.483, 8.529, 8.572], [6.169, 6.946, 5.396], [6.352, 4.74, 0.449], [10.507, 5.078, 8.284], [2.645, 2.013, 3.017], [6.385, 4.171, 5.338], [10.558, 7.23, 1.228], [5.003, 6.383, 8.52], [2.459, 1.183, 9.14], [7.65, 10.002, 3.873], [3.801, 4.578, 7.091], [5.873, 7.721, 2.693], [3.977, 2.85, 4.892], [8.309, 8.186, 1.452], [2.846, 9.975, 2.949], [8.77, 5.54, 5.082], [7.818, 6.075, 7.567], [9.702, 9.803, 10.557], [3.918, 8.557, 9.331], [7.639, 1.081, 9.05], [8.334, 2.709, 6.924], [4.01, 5.176, 0.857], [9.237, 8.178, 8.757], [3.854, 1.933, 0.765], [2.754, 7.557, 0.858], [3.812, 0.283, 5.292], [6.139, 1.398, 5.749], [1.5, 1.713, 6.327], [0.213, 7.728, 6.781], [0.836, 0.967, 4.146], [0.523, 1.253, 1.077], [5.816, 7.418, 0.268], [3.133, 7.074, 6.66], [4.998, 0.595, 9.518], [5.043, 3.499, 2.466], [1.014, 4.978, 0.123], [4.08, 2.01, 7.301], [0.856, 6.491, 4.801]], "Si": [[8.674, 9.387, 4.922], [0.99, 5.226, 3.746], [4.57, 1.599, 5.837], [5.24, 7.261, 4.144], [9.865, 0.231, 1.129], [3.612, 6.042, 7.767], [8.644, 2.223, 8.423], [3.538, 0.802, 10.209], [3.228, 9.661, 4.463], [2.626, 8.659, 10.337], [6.469, 0.788, 10.174], [3.59, 3.302, 8.117], [1.24, 4.816, 9.073], [5.309, 7.758, 9.329]], "Ti": [[5.545, 5.896, 1.608], [8.481, 4.385, 3.309], [1.51, 0.581, 2.502]]}}, "run_times": ["melt and quench on the learned potential PET-MAD-S 1.6 (with VASP's single points, to correct its pressure), 6 runs (98 to 101 atoms): 2,735 to 3,035 s each on 4 vCPUs (Intel Xeon).", "r²SCAN+rVV10 relaxation in VASP, 6 runs (98 to 101 atoms): 186 to 714 s each on 16 vCPUs (AMD EPYC, Intel Xeon).", "r²SCAN response to a field in VASP, 4 runs (98 to 101 atoms): 686 to 3,001 s each on 16 vCPUs (AMD EPYC, Intel Xeon).", "r²SCAN+rVV10 force constants in VASP, 4 runs (98 to 101 atoms): 502 to 2,577 s each on 16 vCPUs (AMD EPYC, Intel Xeon).", "r²SCAN+rVV10 elastic constants in VASP, 6 runs (98 to 101 atoms): 934 to 1,396 s each on 16 vCPUs (AMD EPYC, Intel Xeon).", "HSE06 levels in VASP, 4 runs (98 to 101 atoms): 120 to 285 s each on 16 vCPUs (AMD EPYC, Intel Xeon).", "r²SCAN optical spectrum in VASP, 4 runs (98 to 101 atoms): 298 to 675 s each on 16 vCPUs (AMD EPYC, Intel Xeon)."]}